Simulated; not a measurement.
{"formula": "Ta2MoO6", "space_group": "P-31m", "property": "dielectric response", "method": {"name": "PBEsol+U (U = 4.38 eV on Mo) perturbation theory, at 0 K", "program": "dft", "known_error": "In our tests of PBEsol on magnetic insulators, nearly all with a U, the electronic permittivity was typically 17% above the measured one (17 crystals, whose mean errors ran from 5 to 40%), and the static one typically 15% off, mostly too high, and at worst by about 43% (19, many measured at room temperature), but no tested crystal had a moment on a 4d or 5d metal."}, "notes": ["The values leave out spin–orbit coupling.", "The remaining notes are on the crystal's structure and ground state.", "The gap in r²SCAN+U may be too narrow, but a U on Mo or W can also open a gap in a crystal that is really a metal.", "r²SCAN+U can choose the wrong magnetic order, or give one to a crystal that really has none."], "caution": "The crystal's structure or ground state is in some doubt; see the notes after the results.", "structure": {"cell": {"a": 5.174, "c": 4.626}, "sites": [["Ta", "2c", "1/3", "2/3", 0], ["Mo", "1b", 0, 0, 0.5], ["O", "6k", 0.3443, 0, 0.2362]], "relaxed_in": "r²SCAN+U (U = 2.7 eV on Mo)", "starting_structure": "a calculated one from the Alexandria database"}, "values": {"static_permittivity": null, "electronic_permittivity": null, "ionic_permittivity": null, "refractive_index": null, "principal_refractive_indices": null, "birefringence": null, "reflectance_below_the_gap": null, "electronic_polarisability_Å3_per_formula_unit": null, "static_permittivity_tensor": null, "electronic_permittivity_tensor": null, "born_charges_e": null, "infrared_active_frequencies_cm-1": null, "permittivity_that_each_adds": null, "other_optical_frequencies_cm-1": null, "highest_polar_longitudinal_frequency_cm-1": null}, "ground_state": {"method": "r²SCAN+U", "program": "dft", "energy_above_hull_meV_per_atom": 143, "magnetic_order": "antiferromagnetic"}, "notes_on_the_results": {"notes": ["No permittivity is given. In r²SCAN+U the gap is under 0.3 eV, so the crystal was relaxed again in PBEsol+U, with a U of 4.38 eV on Mo. These results are for that crystal, and the structure that is given is the one from which it began. The new cell is 0.8% smaller. In PBEsol+U the crystal has no gap, so it screens a steady field completely.", "The remaining notes are on the crystal's structure and ground state.", "Another structure of this formula, one built by analogy with a form of CrTa₂O₆, in space group P4_2/mnm, lies 64 meV per atom below the crystal.", "The lowest calculated mixture of competing phases rests on the fitted energy of Mo, with which that metal's compounds are usually off by 0.1 eV for each of its atoms, and seldom by over 0.3. Alloys and other metal-rich compounds of Mo are left out in r²SCAN+U, and one of them might lower the mixture.", "In its magnetic order, a distortion strains the crystal by up to 1.6% and shifts atoms by up to 0.08 Å, which is averaged out in the structure that is given."]}, "run_times": {"this_property": ["PBEsol+U single point, 4 runs (18 atoms, spin-polarised): from 7 s to 14 s (both of those: 36 k-points, light settings) on 4 vCPUs (AMD EPYC), summing to 46 s.", "PBEsol+U single point (18 atoms, 450 k-points, spin-polarised): 27 s on 16 vCPUs (AMD EPYC).", "PBEsol+U search for the lowest filling of the orbitals, 2 runs (18 atoms, 12 k-points, spin-polarised, light settings): 11 to 12 s each on 4 vCPUs (AMD EPYC).", "PBEsol+U relaxation (18 atoms, 168 k-points, spin-polarised, 8 steps): 22 s on 16 vCPUs (AMD EPYC).", "PBEsol+U single point with band energies (18 atoms, 450 k-points, bands at 322 k-points, spin-polarised): 38 s on 16 vCPUs (AMD EPYC).", "Together these used 28 vCPU-minutes."]}}